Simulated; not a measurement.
{"formula": "V5W3O20", "space_group": "P1", "property": "surface energy and band edges", "of": {"face": "(1 0 0)", "terminations": ["half a plane of O, with V2W2 at 1.67 Å beneath it as cut", "half a plane of O, with V3W at 1.64 Å beneath it as cut"]}, "method": {"name": "r²SCAN+U (U = 1 eV on V and 3 eV on W) on a slab, with HSE06 for the band edges that are marked so", "program": "dft", "known_error": "We haven't tested such a face's values against measurement."}, "notes": ["The slab was started in the crystal's magnetic order, and no other was tried at the face.", "The moments are sizes, for each element's outermost atoms, however deep those lie. Each is within a sphere whose radius is about 0.4 of its atom's shortest bond, so a change in that bond at the face changes the value by that alone.", "The cut leaves half of one plane on each side, and a face that ends in a whole plane can have very different values.", "The cut breaks 5.5 V–O (2.34 to 2.36 Å) and 3.3 W–O (2.19 to 2.20 Å) bonds per nm², for the two new faces together.", "The slab's two sides differ, so its energy and stress are their means, and any pair of numbers is in the order of the terminations.", "In the slab's middle, the orbitals that have a U started from the crystal's own filling. Near its faces they went on from a thinner slab's, which had started from that too. The free atoms were slightly shaken. The outer ions' other fillings weren't searched, and one may lie lower.", "The slab is bare and stoichiometric. A learned potential (PET-OMat) chose its cut and starting positions, from which r²SCAN+U relaxed it, with its middle held. A reconstruction may have been missed.", "The values leave out spin–orbit coupling.", "The remaining notes are on the crystal's structure and ground state.", "r²SCAN+U can choose the wrong magnetic order, or give one to a crystal that really has none.", "A U can give moments to a compound with one d electron that really has none, as it does the metal SrVO₃, and VO₂, whose ions really pair."], "caution": "Some of these results are doubtful; see the notes after them.", "values": {"mean_surface_energy_J_per_m2": 0.37, "ionisation_energy_eV": null, "electron_affinity_eV": null, "mean_tensile_surface_stress_averaged_over_directions_N_per_m": 2.3, "outer_atoms_move_out_from_slab_middle_A": [{"O": 0.13}, {"O": 0.15}], "moment_within_spheres_of_topmost_atoms_μB": [{"V": {"least": 0.02, "greatest": 0.64}}, {"V": 0.67}], "their_moment_within_spheres_in_the_crystal_μB": [{"V": {"least": 0.04, "greatest": 0.67}}, {"V": 0.68}]}, "structure": {"cell": {"a": 3.942, "b": 7.429, "c": 12.673, "alpha": 73.14, "beta": 89.31, "gamma": 89.91}, "sites": [["V", "1a", 0, 0, 0], ["V", "1a", 0.0118, 0.5112, 0.9829], ["V", "1a", 0.0206, 0.0081, 0.4862], ["V", "1a", 0.8245, 0.3417, 0.8028], ["V", "1a", 0.8318, 0.8564, 0.2914], ["W", "1a", 0.8414, 0.8564, 0.7863], ["W", "1a", 0.8494, 0.3599, 0.2839], ["W", "1a", 0.9937, 0.5047, 0.5007], ["O", "1a", 0.3986, 0.8546, 0.7892], ["O", "1a", 0.4048, 0.3576, 0.2916], ["O", "1a", 0.4067, 0.0088, 0.9874], ["O", "1a", 0.4238, 0.3529, 0.7936], ["O", "1a", 0.4251, 0.857, 0.29], ["O", "1a", 0.4179, 0.507, 0.9887], ["O", "1a", 0.4264, 0.0067, 0.4909], ["O", "1a", 0.438, 0.5054, 0.4963], ["O", "1a", 0.9097, 0.0988, 0.8083], ["O", "1a", 0.9094, 0.2671, 0.9533], ["O", "1a", 0.915, 0.5886, 0.8207], ["O", "1a", 0.9122, 0.4328, 0.1404], ["O", "1a", 0.9168, 0.7842, 0.9524], ["O", "1a", 0.9157, 0.9225, 0.6413], ["O", "1a", 0.9227, 0.7666, 0.4573], ["O", "1a", 0.9228, 0.2787, 0.4628], ["O", "1a", 0.9239, 0.5837, 0.3253], ["O", "1a", 0.9273, 0.4377, 0.6468], ["O", "1a", 0.9268, 0.9329, 0.1365], ["O", "1a", 0.926, 0.0974, 0.3239]], "relaxed_in": "r²SCAN+U (U = 1 eV on V and 3 eV on W)", "starting_structure": "a calculated one from the Alexandria database", "slab": {"atoms": 140, "thickness_A": 19.7, "surface_cell": {"a": 7.43, "b": 12.67, "gamma": 73.1}}}, "ground_state": {"method": "r²SCAN+U", "program": "dft", "energy_above_hull_meV_per_atom": 26, "magnetic_order": "ferromagnetic", "kind_of_order_is_decided_in_this_method": false}, "notes_on_the_results": {"notes": ["Those differ slightly, which adds to the error of any difference between the runs, and can by itself fail a check.", "Once relaxed, the slab seems to have an electric field inside, which tilts its levels from one face to the other. So its levels are unreliable, and aren't given as values.", "The surface stress isn't converged with thickness: a thinner slab gives 1.9 N/m.", "The remaining notes are on the crystal's structure and ground state.", "The magnetic order is undecided, since the lowest states are too close to rank with confidence.", "The gap depends on the order: in r²SCAN+U and on the same k-points, another state, with opposed spins and no net moment, has a gap that is 0.13 eV wider."]}, "run_times": {"this_property": ["The learned potential PET-OMat, first guess at the structure, which DFT may not use (28 atoms): 12 s on 4 vCPUs (Intel Xeon).", "The learned potential PET-OMat, screening and relaxations of candidate slabs, 6 runs: from 1.8 min (at most 96 atoms, 1 face) to 7.9 min (at most 96 atoms, 11 faces) on 16 vCPUs (AMD EPYC), summing to 20 min.", "r²SCAN+U single point, 4 runs (spin-polarised, cell with vacuum): from 52 min (112 atoms, 16 k-points) to 2.3 h (84 atoms, 70 k-points) on 32 vCPUs, summing to 7.1 h.", "r²SCAN+U single point (84 atoms, 24 k-points, spin-polarised, cell with vacuum): 94 min on 16 vCPUs (AMD EPYC).", "r²SCAN+U single point, 19 runs (spin-polarised): from 64 s (56 atoms, 12 k-points, cell with vacuum) to 23 min (140 atoms, 12 k-points, cell with vacuum) on 16 vCPUs, summing to 2.0 h.", "r²SCAN+U single point, 2 runs (spin-polarised): 12 min (56 atoms, 336 k-points) and 19 min (140 atoms, 40 k-points, cell with vacuum) on 32 vCPUs (Intel Xeon).", "r²SCAN+U relaxation in a fixed cell, 6 runs (spin-polarised): from 2.7 min (28 atoms, 120 k-points, 9 steps) to 13 min (84 atoms, 30 k-points, cell with vacuum, 6 steps) on 16 vCPUs, summing to 36 min.", "r²SCAN+U relaxation in a fixed cell (84 atoms, 12 k-points, spin-polarised, cell with vacuum, 10 steps): 88 min on 16 vCPUs (AMD EPYC).", "r²SCAN+U single point with band energies, 4 runs (spin-polarised): from 23 s (28 atoms, 24 k-points, bands at 1 k-point) to 12 min (84 atoms, 70 k-points, bands at 26 k-points, cell with vacuum) on 16 vCPUs, summing to 21 min.", "HSE06 single point with band energies (28 atoms, 24 k-points, bands at 3 k-points, spin-polarised): 2.8 min on 16 vCPUs (AMD EPYC).", "HSE06 single point, unfinished (56 atoms, 12 k-points, spin-polarised, cell with vacuum): 20 h on 16 vCPUs (AMD EPYC).", "HSE06 single point (84 atoms, 6 k-points, spin-polarised, cell with vacuum): 3.0 h on 32 vCPUs (Intel Xeon).", "r²SCAN+U single point, out of memory (140 atoms, 40 k-points, spin-polarised, cell with vacuum): 15 s on 32 vCPUs (Intel Xeon).", "Together these used 762 vCPU-hours.", "These runs were for 6 cuts of its faces together."]}}